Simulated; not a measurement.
{"formula": "TaW3", "space_group": "Cmcm", "property": "Raman spectrum", "method": {"name": "harmonic modes at Γ, from force constants by perturbation theory in r²SCAN", "program": "The DFT code, with our own scripts for the modes and their symmetries", "known_error": "In our tests on 8 metals, half of 23 measured Raman lines were met within 2.1%, but three were 13 to 15% off."}, "notes": ["The lines' areas aren't calculated.", "The k-points can move a metal's low modes far: in our tests a denser mesh raised one by half in one metal, and made a large imaginary one real in another.", "The values leave out spin–orbit coupling."], "caution": "Some of these results are doubtful; see the notes after them.", "structure": {"cell": {"a": 6.389, "b": 9.036, "c": 4.521}, "sites": [["Ta", "4c", 0, 0.1243, 0.25], ["W", "4c", 0, 0.6257, 0.25], ["W", "8g", 0.2473, 0.3749, 0.25]], "relaxed_in": "r²SCAN", "starting_structure": "a calculated one from the Alexandria database"}, "values": {"lines_allowed_by_symmetry": 12, "strongest_line_cm-1": null, "strongest_line_percent_of_area": null, "strongest_line_efficiency_1e-9_per_cm_per_sr": null, "total_efficiency_1e-9_per_cm_per_sr": null, "lines": [{"frequency_cm-1": 142, "symmetry": "B1g", "kinetic_energy_and_motion": "W 67%, Ta 33%"}, {"frequency_cm-1": 149, "symmetry": "Ag", "kinetic_energy_and_motion": "Ta 54%, W 46%"}, {"frequency_cm-1": 151, "symmetry": "B3g", "kinetic_energy_and_motion": "W 68%, Ta 32%"}, {"frequency_cm-1": 153, "symmetry": "Ag", "kinetic_energy_and_motion": "W 100%"}, {"frequency_cm-1": 158, "symmetry": "B1g", "kinetic_energy_and_motion": "W 82%, Ta 18%"}, {"frequency_cm-1": 162, "symmetry": "B3g", "kinetic_energy_and_motion": "W 66%, Ta 34%"}, {"frequency_cm-1": 163, "symmetry": "B1g", "kinetic_energy_and_motion": "W 98%"}, {"frequency_cm-1": 163, "symmetry": "B2g", "kinetic_energy_and_motion": "W 100%"}, {"frequency_cm-1": 193, "symmetry": "Ag", "kinetic_energy_and_motion": "W 98%"}, {"frequency_cm-1": 201, "symmetry": "B1g", "kinetic_energy_and_motion": "W 53%, Ta 47%"}, {"frequency_cm-1": 212, "symmetry": "B3g", "kinetic_energy_and_motion": "W 66%, Ta 34%"}, {"frequency_cm-1": 216, "symmetry": "Ag", "kinetic_energy_and_motion": "W 56%, Ta 44%"}], "optical_modes_by_where_symmetry_allows_them": {"Raman": "4Ag + 4B1g + B2g + 3B3g", "infrared": "2B1u + 3B2u + 3B3u", "neither Raman nor infrared": "Au"}}, "ground_state": {"method": "r²SCAN", "program": "dft", "energy_above_hull_meV_per_atom": 8, "magnetic_order": "none"}, "notes_on_the_results": {"notes": ["In r²SCAN the crystal has no gap, so any laser would be in resonance.", "A separate calculation of its harmonic spectrum, by frozen waves, found no imaginary mode at its own wavevectors."]}, "run_times": {"this_property": ["r²SCAN DFPT Γ-point phonons with their ground state (8 atoms, 672 k-points): 6.2 min on 16 vCPUs (AMD EPYC)."]}}